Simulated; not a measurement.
{"formula": "Li3Co3MnO8", "space_group": "C2/m", "property": "electric field gradients and quadrupole couplings", "method": {"name": "r²SCAN+U (U = 2.3 eV on Co and 1.7 eV on Mn)", "program": "dft", "known_error": "In our tests on 74 crystals, none a known magnet or with a U, 83 quadrupole couplings lay typically 10% from the measured ones, but small ones can be far off, and in four salts with nearly degenerate d orbitals Fe's Mössbauer splittings were mostly 1.6 to 3 times too large."}, "notes": ["The gradients are for atoms at rest. Vzz is the tensor's principal value of largest size. A coupling is the size of eQVzz/h, for the isotope's tabulated quadrupole moment Q (Stone, IAEA, INDC(NDS)-0833, 2021). A site's number counts its element's sites in the structure's order.", "The gradients are those of the magnetic state, whose order, uneven filling of the orbitals or slight distortion can give a site a gradient or an asymmetry that the structure's symmetry forbids. Where it makes a site's atoms differ, the largest is given. An NQR line leaves out the hyperfine field of that order, which would split it.", "The remaining notes are on the crystal's structure and ground state.", "In our tests on oxides, the gap in r²SCAN with a U missed measured ones by 0.5 eV on average, and was about as often too wide as too narrow.", "r²SCAN+U can choose the wrong magnetic order, or give one to a crystal that really has none."], "caution": "Some of these results are doubtful; see the notes after them.", "structure": {"cell": {"a": 9.728, "b": 5.602, "c": 5.702, "beta": 123.56}, "sites": [["Li", "2a", 0, 0, 0], ["Li", "4e", 0.25, 0.25, 0], ["Co", "2c", 0, 0, 0.5], ["Co", "4f", 0.25, 0.25, 0.5], ["Mn", "2d", 0, 0.5, 0.5], ["O", "4i", 0.233, 0, 0.7108], ["O", "4i", 0.2632, 0, 0.2812], ["O", "8j", 0.0125, 0.2494, 0.287]], "relaxed_in": "r²SCAN+U (U = 2.3 eV on Co and 1.7 eV on Mn)", "starting_structure": "a calculated one from the Materials Project"}, "values": {"sites": {"Li1": {"Vzz_1e21_V_per_m2": -0.092, "asymmetry": 0.81, "isotope": "7Li", "quadrupole_coupling_size_MHz": 0.089, "highest_NQR_line_MHz": 0.049}, "Li2": {"Vzz_1e21_V_per_m2": -0.093, "asymmetry": 0.23, "isotope": "7Li", "quadrupole_coupling_size_MHz": 0.09, "highest_NQR_line_MHz": 0.045}, "Co1": {"Vzz_1e21_V_per_m2": -2.47, "asymmetry": 0.73, "Vzz_axis": "towards a neighbouring O", "isotope": "59Co", "quadrupole_coupling_size_MHz": 25.1, "highest_NQR_line_MHz": 5.07}, "Co2": {"Vzz_1e21_V_per_m2": -3.41, "asymmetry": 0.68, "Vzz_axis": "towards a neighbouring O", "isotope": "59Co", "quadrupole_coupling_size_MHz": 34.6, "highest_NQR_line_MHz": 7.06}, "Mn": {"Vzz_1e21_V_per_m2": 2.23, "asymmetry": 0.67, "isotope": "55Mn", "quadrupole_coupling_size_MHz": 17.8, "highest_NQR_line_MHz": 4.97}, "O1": {"Vzz_1e21_V_per_m2": -3.33, "asymmetry": 0.17, "isotope": "17O", "quadrupole_coupling_size_MHz": 2.06, "highest_NQR_line_MHz": 0.615}, "O2": {"Vzz_1e21_V_per_m2": -2.09, "asymmetry": 0.34, "isotope": "17O", "quadrupole_coupling_size_MHz": 1.29, "highest_NQR_line_MHz": 0.38}, "O3": {"Vzz_1e21_V_per_m2": -3.15, "asymmetry": 0.27, "isotope": "17O", "quadrupole_coupling_size_MHz": 1.95, "highest_NQR_line_MHz": 0.577}}}, "ground_state": {"method": "r²SCAN+U", "program": "dft", "energy_above_hull_meV_per_atom": 37, "magnetic_order": "antiferromagnetic"}, "notes_on_the_results": {"notes": ["By Löwdin's projections, Co1's d orbitals hold 7.33 electrons, and dxy + dx²−y² − (dxz + dyz)/2 − dz² is −0.04, with z along the axis of Vzz; Co2's d orbitals hold 7.28 electrons, and dxy + dx²−y² − (dxz + dyz)/2 − dz² is −0.05, with z along the axis of Vzz. These counts move charge from anions to cations, so they compare only between sites with like neighbours, and to about 0.03 electron. A positive imbalance makes Vzz more positive, but uneven p orbitals, which aren't counted, often outweigh it.", "Where the asymmetry is near 1, Vzz's sign and axis say little."]}, "run_times": {"this_property": ["r²SCAN+U single point with electric field gradients (30 atoms, 192 k-points, spin-polarised): 6.4 min on 16 vCPUs (Intel Xeon).", "r²SCAN+U single point (30 atoms, 192 k-points, spin-polarised): 7.3 min on 16 vCPUs (Intel Xeon).", "Together these used 3.7 vCPU-hours."]}}